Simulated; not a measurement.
{"guest": "Hf", "face": "RuAl(100)", "about": "Hf in place of Ru, from the face inwards. That bears on whether it gathers at the face of a growing film of RuAl, or is buried in it. The face was cut from the crystal with a = 2.99 Å, with Al outermost.", "method": "Plane-wave PAW DFT in VASP 6.6.1, with its usual datasets at 450 eV. rev-vdW-DF2 made the structures, from the proposals of the learned potential PET-MAD. RPBE, BEEF-vdW and r²SCAN+rVV10 are single points on those, with all lengths scaled to each one's own lattice. The face is an ideal one, in a small cell with no other defect, and energies are electronic unless they say otherwise. The slab is Al40Ru32, 11.8 Å thick with its lowest 24 atoms held, in a cell of 0.72 nm² by 25.5 Å. Its k-mesh is 3×3 for structures and 4×4 shifted for energies, which are extrapolated from a Gaussian smearing of 0.2 eV, and have a dipole correction. The slab's runs have no spin, and each state was tested for a magnet from one start in rev-vdW-DF2. Against rev-vdW-DF2's, lengths are +1.0% in RPBE, +0.6% in BEEF-vdW, -0.4% in r²SCAN+rVV10. The guest is counted from solid Hf, and the atom that it replaces from solid Ru, which needn't be in equilibrium with this compound.", "search": "One Ru atom was replaced in each of 2 of its planes. At each site, PET-MAD relaxed 32 starts up to 1.5 Å off the site, and DFT the lowest one or two that stayed within 2.4 Å of it and left the other atoms on theirs. Any structure in which whole planes of the film had slid was set aside, even if lower, since these values are for the unfaulted film. The guest may be lower between the atoms, on top of the face, or where a neighbour has filled the site, none of which is sought here, and nor is any barrier.", "known_errors": ["Our check against measurements, mostly quoted ones, had only lone atoms in pure metals, with no halogen and only two on a lattice site. It added the interstitials' zero-point energies. For the deepest H's energy against the enthalpy of solution in the bulk, in 14 cases (H), rev-vdW-DF2 was off by a mean 0.11 eV (24% of their mean size), and by 21% in the changes between them, which met our mark. The first figure is 42% in RPBE, 52% in BEEF-vdW and 23% in r²SCAN+rVV10. For the face's state against the deepest, beside the enthalpy of segregation, in 15 cases (C, S, Si and H), rev-vdW-DF2 was off by a mean 0.29 eV (23% of their mean size), and by 56% in the changes between them, which missed our mark. The first figure is 25% in RPBE, 25% in BEEF-vdW and 30% in r²SCAN+rVV10. Those on a lattice site were off by 0.70 eV (50%) and 0.75 eV (79%), against measurements that we had marked beforehand as weak.", "In random samples, the differences between a case's states and tops moved by a mean 0.01 eV (1% of their mean size) and at most 0.10 eV, in 174 cases, with two more k-points each way in rev-vdW-DF2. Lone atoms' formation energies then moved by a mean 0.01 eV (1% of their mean size) and at most 0.14 eV, in 171 cases. The Bader charges' grid wasn't tested.", "Our DFT code, a second code with its own datasets, differed on the energies between states and tops by a mean 0.02 eV (1% of their mean size) and at most 0.14 eV, in 122 cases, and in r²SCAN+rVV10 by a mean 0.02 eV (1% of their mean size) and at most 0.15 eV, in 122 cases. It didn't repeat the formation energies.", "On lattice sites, a larger slab moved those differences in rev-vdW-DF2 by a mean 0.11 eV (13% of their mean size) and at most 0.53 eV, in 18 cases, and the formation energies by a mean 0.09 eV (5% of their mean size) and at most 0.59 eV, in 20 cases.", "Between the atoms, a larger slab moved those differences in rev-vdW-DF2 by a mean 0.08 eV (4% of their mean size) and at most 0.37 eV, in 9 cases, and the formation energies by a mean 0.05 eV (4% of their mean size) and at most 0.20 eV, in 9 cases.", "With three times the starts, on the same potential, 1 of 119 states and 1 of 15 tops were new or over 0.05 eV lower."], "sites": [{"site_under_the_outermost_atoms_Å": 1.3, "the_guest_lies": "in the site", "formation_energy_eV": {"rev-vdW-DF2": 1.11, "RPBE": 1.19, "BEEF-vdW": 1.24, "r²SCAN+rVV10": 1.3, "range": "0.19 eV, 16% of their mean size", "signs": "agree"}, "energy_over_that_at_4.3_Å_eV": {"rev-vdW-DF2": 1.01, "RPBE": 1.04, "BEEF-vdW": 1.06, "r²SCAN+rVV10": 1.19, "range": "0.18 eV, 17% of their mean size", "signs": "agree"}, "in_rev-vdW-DF2": {"move_off_the_site_Å": 0.08, "height_over_the_clean_face's_outermost_atoms_Å": -1.34, "nearest_neighbours_Å": {"Ru": [2.74, 2.88, 2.88, 2.88, 2.88], "Al": [2.75, 2.75, 2.75, 2.75, 2.76, 2.76, 2.76, 2.76]}, "bader_charge_e": 1.02, "largest_move_of_a_film_atom_Å": 0.28, "it_and_its_neighbours_Å": "Hf 0.00 0.00 -1.34; Ru 0.00 0.00 -4.08; Al 0.00 -2.26 0.24; Al 2.26 0.00 0.24; Al -2.26 0.00 0.24; Al 0.00 2.26 0.24; Al 0.00 2.28 -2.88; Al -2.28 0.00 -2.88; Al 2.28 0.00 -2.88; Al 0.00 -2.29 -2.88; Ru -2.03 2.03 -1.18; Ru 2.03 2.03 -1.18; Ru 2.03 -2.03 -1.18; Ru -2.03 -2.03 -1.18"}}, {"site_under_the_outermost_atoms_Å": 4.3, "the_guest_lies": "in the site", "formation_energy_eV": {"rev-vdW-DF2": 0.1, "RPBE": 0.15, "BEEF-vdW": 0.18, "r²SCAN+rVV10": 0.11, "range": "0.08 eV, 59% of their mean size", "signs": "agree"}, "in_rev-vdW-DF2": {"move_off_the_site_Å": 0.05, "height_over_the_clean_face's_outermost_atoms_Å": -4.25, "nearest_neighbours_Å": {"Al": [2.78, 2.78, 2.78, 2.78, 2.79, 2.79, 2.79, 2.79], "Ru": [2.83, 2.87, 2.87, 2.87, 2.87, 2.9]}, "bader_charge_e": 1.12, "largest_move_of_a_film_atom_Å": 0.24, "it_and_its_neighbours_Å": "Hf 0.00 0.00 -4.25; Al 2.26 0.00 -5.87; Al 0.00 -2.26 -5.87; Al 0.00 2.26 -5.87; Al -2.26 0.00 -5.87; Al -2.30 0.00 -2.67; Al 0.00 -2.30 -2.67; Al 0.00 2.30 -2.67; Al 2.30 0.00 -2.67; Ru 0.00 0.00 -1.42; Ru 2.03 2.03 -4.25; Ru -2.03 -2.03 -4.25; Ru 2.03 -2.03 -4.25; Ru -2.03 2.03 -4.25; Ru 0.00 0.00 -7.15"}}], "run_times": ["rev-vdW-DF2 single points on a crystal at several volumes in VASP, 3 runs (2 atoms): 280 to 379 s each on 16 vCPUs (AMD EPYC, Intel Xeon).", "RPBE single points on a crystal at several volumes in VASP, 3 runs (2 atoms): 29 to 45 s each on 16 vCPUs (AMD EPYC).", "BEEF-vdW single points on a crystal at several volumes in VASP, 3 runs (2 atoms): 378 to 448 s each on 16 vCPUs (AMD EPYC).", "r²SCAN+rVV10 single points on a crystal at several volumes in VASP, 3 runs (2 atoms): 96 to 334 s each on 16 vCPUs (AMD EPYC, Intel Xeon).", "a search with the learned potential PET-MAD, 3 runs (72 atoms): 42 to 67 s each on 16 vCPUs (AMD EPYC).", "rev-vdW-DF2 relaxation of a slab in VASP, with the learned potential PET-MAD choosing the steps, 4 runs (72 atoms): 672 to 1,344 s each on 16 vCPUs (AMD EPYC, Intel Xeon).", "rev-vdW-DF2 single point on a slab in VASP, with Bader's charges by critic2, 3 runs (72 atoms): 465 to 875 s each on 16 vCPUs (AMD EPYC).", "RPBE, BEEF-vdW and r²SCAN+rVV10 single points on a slab in VASP, 3 runs (72 atoms): 2,734 to 4,938 s each on 16 vCPUs (AMD EPYC, Intel Xeon).", "rev-vdW-DF2 test for spin in VASP, 3 runs (72 atoms): 1,699 to 2,166 s each on 16 vCPUs (AMD EPYC, Intel Xeon)."]}